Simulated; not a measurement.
{"formula": "Ba2MnUTe5", "space_group": "Cmc2_1", "property": "magnetic ordering temperature, exchange couplings and magnons", "method": {"name": "r²SCAN+rVV10 fit to collinear orders' energies, with a classical Monte Carlo", "program": "The DFT code and UppASD 6.0.2", "known_error": "On insulators in our tests, it came within a quarter of the measured ordering temperature for 8 of 17, and was mostly too high."}, "notes": ["The couplings are from the energies of collinear orders, with the relaxed crystal held. 13 runs were made, in cells of up to 36 atoms. The k-meshes have 20 to 40 points.", "The Curie–Weiss temperature is much rougher than an ordering temperature, and can have the wrong sign where couplings compete.", "For Cr, Mn, Fe and Ni, r²SCAN's couplings are about 1.2 to 2.2 times too strong (judging by Alaei et al., arXiv:2504.15764). Classical spins order too low, which partly hides that in the temperature.", "The remaining notes are on the crystal's structure and ground state.", "A partly filled 5f shell has several states in r²SCAN, and a calculation can end in one that is up to 0.1 eV per atom above the lowest, with another gap and another ranking of the magnetic orders.", "The ground state's moments on uranium are the spins alone, without the orbital moments that spin–orbit coupling brings. The real moments on uranium, and their order, may be quite different, or they may vanish.", "r²SCAN+rVV10 can choose the wrong magnetic order, or give one to a crystal that really has none."], "caution": "The crystal's structure or ground state is in some doubt; see the notes after the results.", "values": {"curie_temperature_K": null}, "structure": {"cell": {"a": 4.617, "b": 19.711, "c": 14.103}, "sites": [["Ba", "4a", 0, 0.1164, 0], ["Ba", "4a", 0, 0.1217, 0.3664], ["Mn", "4a", 0, 0.4398, 0.2597], ["U", "4a", 0, 0.2004, 0.6703], ["Te", "4a", 0, 0.046, 0.6569], ["Te", "4a", 0, 0.2967, 0.0251], ["Te", "4a", 0, 0.3062, 0.3221], ["Te", "4a", 0, 0.3529, 0.6822], ["Te", "4a", 0, 0.5016, 0.4262]], "relaxed_in": "r²SCAN+rVV10", "starting_structure": "a calculated one from the Alexandria database"}, "ground_state": {"method": "r²SCAN+rVV10", "program": "dft", "energy_above_hull_meV_per_atom": 9, "magnetic_order": "ferromagnetic"}, "notes_on_the_results": {"notes": ["Because of the f moments of U, none of the figures below is given as a value.", "They are fitted to E = −Σ J e·e over pairs of unit vectors, so a positive J favours parallel spins. There are 7 couplings, out to 7.7 Å, which take in those of longer bonds. Of the couplings, 3 are too small to tell from none, and taken as none. The fit has no separate term for one bond within that reach, at 7.56 Å, so its coupling is either missing or taken in by others. The fit misses the energies by 1.9 meV per spin, where those energies span 49 meV per spin. So large a misfit could hide weak couplings that matter, so the results are rough. The spins are Mn 5.0 and U 2.0 μB, by the orders' net moments. Spin–orbit coupling is left out, and the functional describes the f moments of U badly, so what follows may be far from the truth.", "The chief couplings in meV, each with the first atom's number of such neighbours: Mn–U +18.6 (2 at 3.82 Å), +6.0 (1 at 7.20 Å), +2.9 (1 at 7.47 Å); Mn–Mn −8.5 (2 at 4.62 Å).", "All of one atom's couplings add up to: Mn +29.1, U +46.0 meV.", "In the model this order is stable against every small turn, so no spiral, canting or other order lies lower.", "In a classical Monte Carlo (UppASD) it orders at 61 K, against 148 K in mean field. The Curie–Weiss temperature is +66 K for these classical spins.", "Magnons, by UppASD's linear spin-wave theory without anisotropy: their band is 64 meV wide, and the stiffness D of ħω = Dq² is 30 meV Å², the geometric mean of three principal values that run from 5.0 to 140. That is an exchange stiffness A of 0.26 pJ/m.", "With the same couplings, quantum spins that all had one S would have mean-field and Curie–Weiss temperatures (S + 1)/S times as large as these classical ones. But the model's moments differ in size, and if the real spins do too, no such factor holds.", "The remaining notes are on the crystal's structure and ground state.", "Calculated moments can open a gap as narrow as this crystal's in one that is really a metal, as r²SCAN's do in TaSe₂, though a real gap may also be wider."]}, "run_times": {"this_property": ["r²SCAN+rVV10 single point, 13 runs (spin-polarised): from 25 s (18 atoms, 40 k-points) to 2.5 min (36 atoms, 20 k-points) on 16 vCPUs (AMD EPYC), summing to 12 min.", "UppASD, classical Heisenberg Monte Carlo temperature scan with the model's ground state and spin waves (4 spins and 10 couplings per cell, supercells of some thousands of spins): 19 s on 16 vCPUs (AMD EPYC).", "Together these used 3.2 vCPU-hours."]}}